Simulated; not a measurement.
{"formula": "Fe4Ni5", "space_group": "I4/mmm", "property": "magnetic ground state among collinear orders", "method": {"name": "r²SCAN", "program": "dft", "known_error": "On metals of V to Ni other than oxides and halides in our tests, it told rightly whether a magnet has a net moment or is an antiferromagnet in 82 of 96, made strong magnets' net moments 14% too large on average, and gave moments to 13 of 22 that have no magnetic order. Its competing phases and elements may have used any of our builds. Put on one zero, their energies agreed within 0.13 meV per atom in nine of ten, but about one magnetic run in fifty ended in another state."}, "notes": ["The moments are spins alone, and a site's is that within a sphere whose radius is about 0.4 of its atom's shortest bond.", "A label such as Ni1 counts that element's sites, in the structure's order.", "Moments that are too large can reverse the polarisation's sign, as they do in iron.", "r²SCAN puts the magnetic metals Cr, Fe and Co too low in energy beside many of their compounds, so one that has been made can seem unstable, most of all where that element is among its competing phases.", "In our tests r²SCAN made most magnetic metals' net moments too large, a few by over half. A weak moment can be several times too large, and even a large one may not be real."], "caution": "Some of these results are doubtful; see the notes after them.", "structure": {"cell": {"a": 7.621, "c": 3.467}, "sites": [["Fe", "8i", 0.3248, 0, 0], ["Ni", "2a", 0, 0, 0], ["Ni", "8h", 0.3354, 0.3354, 0]], "relaxed_in": "r²SCAN", "starting_structure": "a calculated one from the Alexandria database"}, "values": {"magnetic_order": "ferromagnetic", "kind_of_order_is_decided_in_this_method": true, "net_moment_μB_per_formula_unit": 15.53, "magnetisation_T": 1.8, "site_moments_μB": {"Fe": 3.04, "Ni1": 0.81, "Ni2": 0.83}, "spin_polarisation_at_fermi_level_percent": -69, "list_of_orders": [{"order": "parallel spins", "energy_meV_per_magnetic_atom": 0}, {"order": "spins opposed in none of the Fe–Fe pairs at 2.57 Å and 1/4 at 3.49 Å", "energy_meV_per_magnetic_atom": 75}, {"order": "spins opposed in none of the Fe–Fe pairs at 2.57 Å and half at 3.49 Å", "energy_meV_per_magnetic_atom": 106}, {"order": "spins opposed in half of the Fe–Fe pairs at 2.57 Å and none at 3.49 Å", "energy_meV_per_magnetic_atom": 109}, {"order": "spins opposed in all of the Fe–Fe pairs at 2.57 Å and none at 3.49 Å", "energy_meV_per_magnetic_atom": 173}]}, "ground_state": {"method": "r²SCAN", "program": "dft", "energy_above_hull_meV_per_atom": 30}, "notes_on_the_results": {"notes": ["By their coarse meshes of k-points, the list's energies can be several meV off.", "The polarisation is averaged over about 0.1 eV, and is negative since it favours the minority spin.", "The crystal's relaxation moved far from the starting structure.", "The crystal's relaxation began in space group I4/m with 9 atoms in the primitive cell, and ended within 0.03 Å of the higher symmetry of space group I4/mmm.", "This is the lowest state found from 20 collinear starts. The list's distances and energies, per Fe or Ni atom, are from rougher runs with fewer k-points, on the structure relaxed from parallel spins. With the two compared states relaxed and with the full k-points, the best other state lies 72 meV per Fe or Ni atom higher. The list leaves out further states, from +134 up."]}}